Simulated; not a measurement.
{"formula": "ErAlTeO6", "space_group": "P-31c", "property": "effective masses", "method": {"name": "r²SCAN without spin–orbit coupling or phonons, as the bare bands' conductivity masses, averaged over each edge's carriers at 300 K", "program": "Our DFT code and BoltzTraP2 26.3.1"}, "notes": ["A carrier's mass is the harmonic mean over directions.", "The distance to the next band is the least at one k-point, among the states within 0.1 eV of the edge.", "Real 4f levels, which are left out, can lie within the gap, and then take the place of a band edge.", "Coordinates of k are in the reciprocal axes of the conventional cell.", "The remaining notes are on the crystal's structure and ground state.", "Er is calculated as trivalent, with its 4f electrons held in the core, so their moment and levels are left out. Its PAW file is pslibrary's, regenerated with an added f projector that was set by agreement with VASP.", "The gap in r²SCAN is usually too narrow, but the 4f levels that are left out, above all Pr's and Tb's, can really lie inside a wide gap, and make the real one narrower still.", "The ground state's values with spin–orbit coupling are our DFT code's without it, plus the changes that VASP finds in r²SCAN, since our DFT code can't add it with our PAW files that hold 4f electrons in the core."], "caution": "Some of these results are doubtful; see the notes after them.", "structure": {"cell": {"a": 5.005, "c": 9.658}, "sites": [["Er", "2b", 0, 0, 0], ["Al", "2c", "1/3", "2/3", 0.25], ["Te", "2d", "2/3", "1/3", 0.25], ["O", "12i", 0.002, 0.3644, 0.1409]], "relaxed_in": "r²SCAN", "starting_structure": "a calculated one from the Alexandria database"}, "values": {"electron_mass_mₑ": 0.57, "electron_masses_by_direction_mₑ": {"in the ab plane": 0.52, "along c": 0.71}, "electron_density_of_states_mass_mₑ": 0.56, "effective_density_of_conduction_states_at_300_K_per_cm3": 1e+19, "conduction_bottom_at": "Γ", "distance_to_the_next_conduction_band_eV": 0.61, "hole_mass_mₑ": 3.8, "hole_masses_by_direction_mₑ": {"in the ab plane": 5.2, "along c": 2.4}, "hole_density_of_states_mass_mₑ": 13, "effective_density_of_valence_states_at_300_K_per_cm3": 1.2e+21, "valence_top_at": "near k = (0.21, 0.17, 0.07)", "distance_to_the_next_valence_band_eV": 0.0}, "ground_state": {"method": "r²SCAN", "program": "our DFT code", "energy_above_hull_meV_per_atom": 0, "magnetic_order_without_4f_moments": "none"}, "notes_on_the_results": {"on_the_method": {"known_error": "We have no test on bands as narrow as its holes', whose masses depend strongly on the functional, and whose real carriers often hop as small polarons."}}, "run_times": {"this_property": ["Our DFT code, r²SCAN single point with band energies, 2 runs (18 atoms, 48 k-points): 10 s (bands at 1 k-point) and 20 s (bands at 40 k-points) on 4 vCPUs (Intel Xeon).", "Our DFT code, r²SCAN single point with band energies, 4 runs (18 atoms, 48 k-points): from 15 s (bands at 320 k-points) to 26 s (bands at 250 k-points) on 16 vCPUs (Intel Xeon), summing to 79 s.", "BoltzTraP2, band interpolation and Boltzmann transport (18 atoms, 8 bands, 410 irreducible k-points): 8 s on 4 vCPUs (AMD EPYC).", "Together these used 24 vCPU-minutes."]}}